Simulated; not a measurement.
{"formula": "CaYRh2Zn", "space_group": "Imm2", "property": "electric field gradients and quadrupole couplings", "method": {"name": "r²SCAN", "program": "dft", "known_error": "In our tests on 74 crystals, 83 quadrupole couplings of various elements lay typically 10% from the measured ones, and within 25% four times in five, though small ones can be far off."}, "notes": ["The gradients are for atoms at rest. Vzz is the tensor's principal value of largest size. A coupling is the size of eQVzz/h, for the isotope's tabulated quadrupole moment Q (Stone, IAEA, INDC(NDS)-0833, 2021)."], "caution": "Some of these results are doubtful; see the notes after them.", "structure": {"cell": {"a": 4.076, "b": 5.818, "c": 8.354}, "sites": [["Ca", "2a", 0, 0, 0], ["Y", "2a", 0, 0, 0.4048], ["Rh", "4d", 0, 0.2647, 0.7061], ["Zn", "2b", 0, 0.5, 0.2073]], "relaxed_in": "r²SCAN", "starting_structure": "a calculated one from the Open Quantum Materials Database"}, "values": {"sites": {"Ca": {"Vzz_1e21_V_per_m2": -2.53, "asymmetry": 0.67, "isotope": "43Ca", "quadrupole_coupling_size_MHz": 2.49, "highest_NQR_line_MHz": 0.509}, "Y": {"Vzz_1e21_V_per_m2": -6.29, "asymmetry": 0.75}, "Rh": {"Vzz_1e21_V_per_m2": -13.4, "asymmetry": 0.65}, "Zn": {"Vzz_1e21_V_per_m2": 9.0, "asymmetry": 0.47, "Vzz_axis": "along c", "isotope": "67Zn", "quadrupole_coupling_size_MHz": 26.6, "highest_NQR_line_MHz": 7.66}}}, "ground_state": {"method": "r²SCAN", "program": "dft", "energy_above_hull_meV_per_atom": 0, "magnetic_order": "none"}, "notes_on_the_results": {"notes": ["At Ca, Y and Rh, a coarser mesh of k-points may change the gradient by up to a quarter, or by 0.04 × 10²¹ V/m² where it is small."]}, "run_times": {"this_property": ["r²SCAN single point with electric field gradients (5 atoms, 4,000 k-points): 21 s on 16 vCPUs (AMD EPYC).", "r²SCAN single point with electric field gradients (5 atoms, 1,944 k-points): 45 s on 4 vCPUs (AMD EPYC).", "Together these used 8.6 vCPU-minutes."]}}